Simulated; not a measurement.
{"formula": "Ni2Mn3O8", "space_group": "C2/m", "property": "orbital make-up of the electronic states", "method": {"name": "r²SCAN+U (U = 2.4 eV on Ni and 1.7 eV on Mn), with Löwdin's projections of the states", "program": "our DFT code", "known_error": "In our tests on eleven compounds of Cr to Ni, VASP's U, which acts on other orbitals than our DFT code's, gave the d states 1 to 9 points more of the valence edge, in one made the lowest empty state another band's, and moved the d states' centre up by up to 0.4 eV and the anion's p down by up to 0.6 in the five where those were compared, while another choice of orbitals often changes a share by 10 to 60% of itself."}, "notes": ["Our DFT code projects the states on free atoms' orbitals, made orthogonal by Löwdin's method, and our own script averages over energy, so counts and shares are approximate.", "A shell's centre is the mean energy of the middle 80% of its filled states, over all its element's atoms, and its marks are the means around their 10% and 90% points. Its count includes its share of the bonds, so a formally empty shell has one too.", "What a shell has below the lowest energy that is counted, as in the 2s bands of N, O and F, is left out, so its count can be short.", "Energies are from the valence-band top, and states are counted down to −12 eV. A shell may have gaps between its marks, so its centre is a mean and needn't be a level. Weight in a distant band can pull a mark far out, and the centre too.", "The U lowers the filled states of the shell that it acts on and raises the empty ones, so these figures depend on its size.", "The shares of the highest filled and the lowest empty state are means over any states that are degenerate with them. Those within 0.3 eV can differ, since a flatter band nearby can outweigh that state.", "The rest of the states lies in shells that aren't named, such as most elements' outer s, or in no orbital, as between the atoms. Most metals' empty p shells aren't projected on, so their neighbours' counts and shares take in part of that weight.", "The remaining notes are on the crystal's structure and ground state.", "In our tests on oxides, the gap in r²SCAN with a U missed measured ones by 0.5 eV on average, and was about as often too wide as too narrow.", "r²SCAN+U can choose the wrong magnetic order, or give one to a crystal that really has none."], "values": {"filled_shells": {"Ni 3d": {"electrons_per_atom": 8.2, "centre_eV": -2.85, "lower_mark_eV": -5.6, "upper_mark_eV": -1.0}, "Mn 3d": {"electrons_per_atom": 4.8, "centre_eV": -4.13, "lower_mark_eV": -6.4, "upper_mark_eV": -1.6}, "O 2p": {"electrons_per_atom": 5.0, "centre_eV": -3.35, "lower_mark_eV": -5.9, "upper_mark_eV": -0.9}}, "shares_within_0.3_eV_of_the_valence_band_top_percent": {"O 2p": 69, "Ni 3d": 20, "Mn 3d": 9, "the rest": 2}, "shares_within_0.3_eV_of_the_conduction_band_bottom_percent": {"Mn 3d": 51, "O 2p": 30, "Ni 3d": 8, "the rest": 10}, "shares_of_the_highest_filled_state_percent": {"O 2p": 74, "Ni 3d": 21, "Mn 3d": 4, "the rest": 1}, "shares_of_the_lowest_empty_state_percent": {"Mn 3d": 53, "O 2p": 29, "Ni 3d": 4, "the rest": 14}, "other_spins_edge_below_the_valence_band_top_eV": 0.11, "other_spins_edge_above_the_conduction_band_bottom_eV": 0.43, "top_and_bottom_have_opposite_spins": true}, "structure": {"cell": {"a": 9.403, "b": 5.69, "c": 4.875, "beta": 96.67}, "sites": [["Ni", "4i", 0.29, 0, 0.9431], ["Mn", "2a", 0, 0, 0], ["Mn", "4h", 0, 0.2563, 0.5], ["O", "4i", 0.1034, 0, 0.3501], ["O", "4i", 0.3916, 0, 0.617], ["O", "8j", 0.117, 0.2289, 0.8498]], "relaxed_in": "r²SCAN+U (U = 2.4 eV on Ni and 1.7 eV on Mn)", "starting_structure": "a calculated one, made by putting other elements into a structure from the Materials Project or the Crystallography Open Database and relaxing it with the learned potential PET-OMat"}, "ground_state": {"method": "r²SCAN+U", "program": "our DFT code", "energy_above_hull_meV_per_atom": 29, "magnetic_order": "ferrimagnetic"}, "run_times": {"this_property": ["Our DFT code, r²SCAN+U single point with density of states (13 atoms, 5×5×5 k-mesh, 12×12×12 k-mesh for the density of states, spin-polarised): 62 s on 16 vCPUs (AMD EPYC)."]}}